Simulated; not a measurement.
{"formula": "FePt3Sb8", "space_group": "P2/m", "property": "magnetic ground state among collinear orders", "method": {"name": "r²SCAN", "program": "dft", "known_error": "On metals of V to Ni other than oxides and halides in our tests, it told rightly whether a magnet has a net moment or is an antiferromagnet in 82 of 96, made strong magnets' net moments 14% too large on average, and gave moments to 13 of 22 that have no magnetic order. Its competing phases and elements may have used any of our builds. Put on one zero, their energies agreed within 0.13 meV per atom in nine of ten, but about one magnetic run in fifty ended in another state."}, "notes": ["The moments are spins alone, and a site's is that within a sphere whose radius is about 0.4 of its atom's shortest bond.", "A label such as Sb3 counts that element's sites, in the structure's order.", "The values with spin–orbit coupling rest on a further run, with no atom moved and the spins started along c. All the others leave it out.", "r²SCAN puts the magnetic metals Cr, Fe and Co too low in energy beside many of their compounds, so one that has been made can seem unstable, most of all where that element is among its competing phases.", "Plain r²SCAN's moments in the antiferromagnetic metals that we tested were about right where the measured ones are large, but 1 to 2 μB too high where those are about 2 μB or less. Plain r²SCAN also gives moments, small or large, to many metals that have no magnetic order."], "caution": "Some of these results are doubtful; see the notes after them.", "structure": {"cell": {"a": 5.371, "b": 3.974, "c": 13.03, "beta": 89.63}, "sites": [["Fe", "1a", 0, 0, 0], ["Pt", "1c", 0, 0, 0.5], ["Pt", "2n", 0.5027, 0.5, 0.2487], ["Sb", "2m", 0.2064, 0, 0.3134], ["Sb", "2m", 0.2043, 0, 0.8246], ["Sb", "2n", 0.2806, 0.5, 0.0643], ["Sb", "2n", 0.2902, 0.5, 0.5671]], "relaxed_in": "r²SCAN", "starting_structure": "a calculated one, made by putting other elements into a structure from the Materials Project or the Crystallography Open Database and relaxing it with the learned potential PET-OMat"}, "values": {"magnetic_order": "antiferromagnetic", "kind_of_order_is_decided_in_this_method": true, "net_moment_μB_per_formula_unit": 0.0, "site_moments_μB": {"Fe": [1.66, -1.66], "Sb3": [0.04, -0.04]}, "with_spin_orbit": {"sizes_of_spin_moments_μB": {"Fe": 1.64}}, "without_it_on_the_same_k_points": {"sizes_of_spin_moments_μB": {"Fe": 1.65}}, "list_of_orders": [{"order": "the ground state's order (spins opposed in none of the Fe–Fe pairs at 3.98 Å, all at 5.37 Å and none at 13.03 Å)", "energy_meV_per_magnetic_atom": -6.2}, {"order": "spins opposed in none of the Fe–Fe pairs at 3.98 Å, all at 5.37 Å and all at 13.03 Å", "energy_meV_per_magnetic_atom": -2.8}, {"order": "parallel spins", "energy_meV_per_magnetic_atom": 0}, {"order": "spins opposed in none of the Fe–Fe pairs at 3.98 Å, none at 5.37 Å and all at 13.03 Å", "energy_meV_per_magnetic_atom": 0.2}, {"order": "spins opposed in all of the Fe–Fe pairs at 3.98 Å, none at 5.37 Å and all at 13.03 Å", "energy_meV_per_magnetic_atom": 9.5}]}, "ground_state": {"method": "r²SCAN", "program": "dft", "energy_above_hull_meV_per_atom": 32}, "notes_on_the_results": {"notes": ["By their coarse meshes of k-points, the list's energies can be several meV off.", "Spins are parallel out to 3.97 Å, and opposed in all of the Fe–Fe pairs at 5.37 Å and in all at 6.68 Å. The spins form alternating (100) layers, 5.4 Å apart.", "This is the lowest state found from 14 collinear starts. The list's distances and energies, per Fe, are from rougher runs with fewer k-points, on the structure relaxed from parallel spins. With the two compared states relaxed and with the full k-points, this state lies 8.6 meV per Fe below parallel spins. The list leaves out further states, from +11.3 up."]}}